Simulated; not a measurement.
{"material": "amorphous LaTaO₄ on GaN", "family": "amorphous insulators on GaN and silicon carbide", "design": {"channel": "GaN", "host": "Ta", "guest": "La", "share": 0.5, "nitrogen": 0}, "what": "one periodic stack of amorphous LaTaO₄ and GaN(0001), with two interfaces", "formula": "Ga120La17Ta17H18N120O77", "method": "Quenched from the melt with the learned potential PET-MAD, and partly relaxed in r²SCAN with the channel's inner planes held. The barriers use this stack's line-up, HSE06 edges for the channel, and dielectric-dependent PBE0 edges for the vibrating glass. The channel is two mirrored halves, whose backs are capped with hydrogen and face each other across a gap.", "check_against_measurements": {"summary": "Barriers for holes were compared with 18 photoemission values from three groups, mostly of simple oxides on GaN. A change of insulator within one group's values was 0.63 eV off, against 1.03 eV for predicting no change, but among the metal oxides alone it was hardly better than predicting no change. Barriers for electrons failed the same check (1.6 eV off, no better than no change), and oxynitrides, the interface's own dipole and the other properties are unchecked.", "properties": {"barrier for holes": {"bar": "missed, with an error in a change of 0.63 eV, where 0.5 was allowed and predicting no change gives 1.03", "least_change_taken_as_resolved": "0.65 eV"}}, "failed": {"barrier for electrons": "an error in a change of 1.63 eV, against a bar of 0.50 and 1.60 for predicting no change"}}, "known_limit": "Against 12 measured cases on GaN and SiC, ten of this method's conduction edges were within about 0.8 eV, as often high as low. MgO's was about 3 eV too low, and that of an oxide of Al and Ti 1.5 eV too high. So a change in the barrier for electrons between insulators was no better than predicting none.", "caveats": ["By our own rule, a cell is partly crystallised if its cations' strongest Bragg peak is over half a perfect crystal's. Glassy ones have 0.15 to 0.4 of it, and some lie between.", "The hybrid's gaps of these glasses can miss those of real films by about 2 eV either way. Silica's is 9.9 eV against a measured 8.9 (Afanas'ev and Stesmans, 2000), and MgO's barriers on GaN are 2.3 eV for holes and 0.1 for electrons, against a measured 1.2 and 2.8 (Supardan and colleagues, 2019)."], "against_photoemission": "This very pair wasn't compared. In the check's La₂O₃ on GaN, the barrier for holes is 0.97 eV below one group's measured value. In the check's Ta₂O₅ on GaN, the insulator's conduction edge over the channel's valence edge is 0.78 eV above one group's measured value, and the barrier for holes is 0.44 eV above one group's measured value. This design may miss by another amount.", "quench_ps": 13.8, "partly_crystallised": false, "strongest_bragg_peak_of_the_cations": 0.308, "barriers_ev": {"electrons": 1.653, "holes": 0.988}, "r2scan_gap_at_one_k_point_ev": 2.369, "largest_force_left_ev_angstrom": 0.272, "structure_from_learned_potential": {"lattice_angstrom": [[9.567, 5.524, 0.0], [-9.567, 5.524, 0.0], [0.0, 0.0, 46.929]], "sites_fractional": [["Ga", 0.0022, 0.5013, 0.5957], ["Ga", 0.1679, 0.8316, 0.5998], ["Ga", 0.0005, 0.9986, 0.598], ["Ga", 0.1702, 0.3336, 0.5967], ["Ga", 0.3351, 0.6651, 0.5966], ["Ga", 0.3318, 0.1611, 0.5953], ["Ga", 0.4993, 0.4975, 0.595], ["Ga", 0.6653, 0.8337, 0.5967], ["Ga", 0.5026, 0.0006, 0.5997], ["Ga", 0.667, 0.3319, 0.5972], ["Ga", 0.8333, 0.6642, 0.5968], ["Ga", 0.8363, 0.1676, 0.5974], ["N", 0.1692, 0.6681, 0.5843], ["N", 0.3337, 0.995, 0.5846], ["N", 0.1652, 0.164, 0.5843], ["N", 0.3338, 0.4984, 0.5826], ["N", 0.5004, 0.834, 0.5843], ["N", 0.4997, 0.33, 0.5831], ["N", 0.6666, 0.6661, 0.5839], ["N", 0.8347, 0.0003, 0.5843], ["N", 0.6696, 0.1671, 0.5844], ["N", 0.8333, 0.499, 0.5841], ["N", 0.002, 0.8321, 0.5847], ["N", 0.0027, 0.3335, 0.5836], ["Ga", 0.1674, 0.6676, 0.5425], ["Ga", 0.3335, 0.9983, 0.5428], ["Ga", 0.1661, 0.1662, 0.5423], ["Ga", 0.3331, 0.4998, 0.5417], ["Ga", 0.5001, 0.834, 0.5426], ["Ga", 0.5002, 0.3328, 0.5418], ["Ga", 0.6668, 0.6669, 0.5421], ["Ga", 0.8338, 0.0004, 0.5425], ["Ga", 0.6668, 0.1663, 0.5427], ["Ga", 0.833, 0.4996, 0.5422], ["Ga", 0.0011, 0.8335, 0.5429], ["Ga", 0.0002, 0.333, 0.5422], ["N", 0.0, 0.5, 0.5289], ["N", 0.1667, 0.8333, 0.5289], ["N", 0.0, 0.0, 0.5289], ["N", 0.1667, 0.3333, 0.5289], ["N", 0.3333, 0.6667, 0.5289], ["N", 0.3333, 0.1667, 0.5289], ["N", 0.5, 0.5, 0.5289], ["N", 0.6667, 0.8333, 0.5289], ["N", 0.5, 0.0, 0.5289], ["N", 0.6667, 0.3333, 0.5289], ["N", 0.8333, 0.6667, 0.5289], ["N", 0.8333, 0.1667, 0.5289], ["Ga", 0.0, 0.5, 0.4872], ["Ga", 0.1667, 0.8333, 0.4872], ["Ga", 0.0, 0.0, 0.4872], ["Ga", 0.1667, 0.3333, 0.4872], ["Ga", 0.3333, 0.6667, 0.4872], ["Ga", 0.3333, 0.1667, 0.4872], ["Ga", 0.5, 0.5, 0.4872], ["Ga", 0.6667, 0.8333, 0.4872], ["Ga", 0.5, 0.0, 0.4872], ["Ga", 0.6667, 0.3333, 0.4872], ["Ga", 0.8333, 0.6667, 0.4872], ["Ga", 0.8333, 0.1667, 0.4872], ["N", 0.1667, 0.6667, 0.4735], ["N", 0.3333, 1.0, 0.4735], ["N", 0.1667, 0.1667, 0.4735], ["N", 0.3333, 0.5, 0.4735], ["N", 0.5, 0.8333, 0.4735], ["N", 0.5, 0.3333, 0.4735], ["N", 0.6667, 0.6667, 0.4735], ["N", 0.8333, 1.0, 0.4735], ["N", 0.6667, 0.1667, 0.4735], ["N", 0.8333, 0.5, 0.4735], ["N", 0.0, 0.8333, 0.4735], ["N", 1.0, 0.3333, 0.4735], ["Ga", 0.1667, 0.6667, 0.4318], ["Ga", 0.3333, 1.0, 0.4318], ["Ga", 0.1667, 0.1667, 0.4318], ["Ga", 0.3333, 0.5, 0.4318], ["Ga", 0.5, 0.8333, 0.4318], ["Ga", 0.5, 0.3333, 0.4318], ["Ga", 0.6667, 0.6667, 0.4318], ["Ga", 0.8333, 1.0, 0.4318], ["Ga", 0.6667, 0.1667, 0.4318], ["Ga", 0.8333, 0.5, 0.4318], ["Ga", 0.0, 0.8333, 0.4318], ["Ga", 1.0, 0.3333, 0.4318], ["N", 0.0, 0.5, 0.4182], ["N", 0.1667, 0.8333, 0.4182], ["N", 0.0, 0.0, 0.4182], ["N", 0.1667, 0.3333, 0.4182], ["N", 0.3333, 0.6667, 0.4182], ["N", 0.3333, 0.1667, 0.4182], ["N", 0.5, 0.5, 0.4182], ["N", 0.6667, 0.8333, 0.4182], ["N", 0.5, 0.0, 0.4182], ["N", 0.6667, 0.3333, 0.4182], ["N", 0.8333, 0.6667, 0.4182], ["N", 0.8333, 0.1667, 0.4182], ["Ga", 0.0, 0.5, 0.3765], ["Ga", 0.1667, 0.8333, 0.3765], ["Ga", 0.0, 0.0, 0.3765], ["Ga", 0.1667, 0.3333, 0.3765], ["Ga", 0.3333, 0.6667, 0.3765], ["Ga", 0.3333, 0.1667, 0.3765], ["Ga", 0.5, 0.5, 0.3765], ["Ga", 0.6667, 0.8333, 0.3765], ["Ga", 0.5, 0.0, 0.3765], ["Ga", 0.6667, 0.3333, 0.3765], ["Ga", 0.8333, 0.6667, 0.3765], ["Ga", 0.8333, 0.1667, 0.3765], ["N", 0.1667, 0.6667, 0.3629], ["N", 0.3333, 1.0, 0.3629], ["N", 0.1667, 0.1667, 0.3629], ["N", 0.3333, 0.5, 0.3629], ["N", 0.5, 0.8333, 0.3629], ["N", 0.5, 0.3333, 0.3629], ["N", 0.6667, 0.6667, 0.3629], ["N", 0.8333, 1.0, 0.3629], ["N", 0.6667, 0.1667, 0.3629], ["N", 0.8333, 0.5, 0.3629], ["N", 0.0, 0.8333, 0.3629], ["N", 1.0, 0.3333, 0.3629], ["H", 0.3333, 1.0, 0.3411], ["H", 0.1667, 0.1667, 0.3411], ["H", 0.3333, 0.5, 0.3411], ["H", 0.5, 0.8333, 0.3411], ["H", 0.6667, 0.6667, 0.3411], ["H", 0.6667, 0.1667, 0.3411], ["H", 0.8333, 0.5, 0.3411], ["H", 0.0, 0.8333, 0.3411], ["H", 1.0, 0.3333, 0.3411], ["Ga", 0.9968, 0.4969, 0.9996], ["Ga", 0.1715, 0.8305, 0.9995], ["Ga", 0.9979, 0.0, 0.9996], ["Ga", 0.168, 0.3302, 0.999], ["Ga", 0.3304, 0.6639, 0.9992], ["Ga", 0.3335, 0.1635, 0.0001], ["Ga", 0.4939, 0.4914, 0.0008], ["Ga", 0.6619, 0.8184, 0.999], ["Ga", 0.5008, 0.9979, 0.0004], ["Ga", 0.6665, 0.3348, 0.002], ["Ga", 0.844, 0.6719, 0.0007], ["Ga", 0.8342, 0.1645, 0.0085], ["N", 0.1641, 0.6622, 0.0138], ["N", 0.3359, 0.999, 0.0139], ["N", 0.1673, 0.1653, 0.0133], ["N", 0.3306, 0.4989, 0.0134], ["N", 0.5, 0.8299, 0.0128], ["N", 0.497, 0.328, 0.015], ["N", 0.6664, 0.6571, 0.0138], ["N", 0.8267, 0.9924, 0.0138], ["N", 0.667, 0.1658, 0.0142], ["N", 0.8336, 0.4992, 0.0142], ["N", 0.0087, 0.8396, 0.0141], ["N", 0.0027, 0.3305, 0.0141], ["Ga", 0.1667, 0.6667, 0.0551], ["Ga", 0.333, 0.9999, 0.0553], ["Ga", 0.1671, 0.1666, 0.055], ["Ga", 0.3332, 0.5003, 0.0551], ["Ga", 0.5, 0.8325, 0.0548], ["Ga", 0.499, 0.3327, 0.0559], ["Ga", 0.6667, 0.6649, 0.0552], ["Ga", 0.8325, 0.9966, 0.0561], ["Ga", 0.6647, 0.1664, 0.0565], ["Ga", 0.8338, 0.5005, 0.0555], ["Ga", 0.0018, 0.8343, 0.0553], ["Ga", 0.0029, 0.3355, 0.0562], ["N", 0.0, 0.5, 0.069], ["N", 0.1667, 0.8333, 0.069], ["N", 0.0, 0.0, 0.069], ["N", 0.1667, 0.3333, 0.069], ["N", 0.3333, 0.6667, 0.069], ["N", 0.3333, 0.1667, 0.069], ["N", 0.5, 0.5, 0.069], ["N", 0.6667, 0.8333, 0.069], ["N", 0.5, 0.0, 0.069], ["N", 0.6667, 0.3333, 0.069], ["N", 0.8333, 0.6667, 0.069], ["N", 0.8333, 0.1667, 0.069], ["Ga", 0.0, 0.5, 0.1107], ["Ga", 0.1667, 0.8333, 0.1107], ["Ga", 0.0, 0.0, 0.1107], ["Ga", 0.1667, 0.3333, 0.1107], ["Ga", 0.3333, 0.6667, 0.1107], ["Ga", 0.3333, 0.1667, 0.1107], ["Ga", 0.5, 0.5, 0.1107], ["Ga", 0.6667, 0.8333, 0.1107], ["Ga", 0.5, 0.0, 0.1107], ["Ga", 0.6667, 0.3333, 0.1107], ["Ga", 0.8333, 0.6667, 0.1107], ["Ga", 0.8333, 0.1667, 0.1107], ["N", 0.1667, 0.6667, 0.1243], ["N", 0.3333, 1.0, 0.1243], ["N", 0.1667, 0.1667, 0.1243], ["N", 0.3333, 0.5, 0.1243], ["N", 0.5, 0.8333, 0.1243], ["N", 0.5, 0.3333, 0.1243], ["N", 0.6667, 0.6667, 0.1243], ["N", 0.8333, 1.0, 0.1243], ["N", 0.6667, 0.1667, 0.1243], ["N", 0.8333, 0.5, 0.1243], ["N", 0.0, 0.8333, 0.1243], ["N", 1.0, 0.3333, 0.1243], ["Ga", 0.1667, 0.6667, 0.166], ["Ga", 0.3333, 1.0, 0.166], ["Ga", 0.1667, 0.1667, 0.166], ["Ga", 0.3333, 0.5, 0.166], ["Ga", 0.5, 0.8333, 0.166], ["Ga", 0.5, 0.3333, 0.166], ["Ga", 0.6667, 0.6667, 0.166], ["Ga", 0.8333, 1.0, 0.166], ["Ga", 0.6667, 0.1667, 0.166], ["Ga", 0.8333, 0.5, 0.166], ["Ga", 0.0, 0.8333, 0.166], ["Ga", 1.0, 0.3333, 0.166], ["N", 0.0, 0.5, 0.1797], ["N", 0.1667, 0.8333, 0.1797], ["N", 0.0, 0.0, 0.1797], ["N", 0.1667, 0.3333, 0.1797], ["N", 0.3333, 0.6667, 0.1797], ["N", 0.3333, 0.1667, 0.1797], ["N", 0.5, 0.5, 0.1797], ["N", 0.6667, 0.8333, 0.1797], ["N", 0.5, 0.0, 0.1797], ["N", 0.6667, 0.3333, 0.1797], ["N", 0.8333, 0.6667, 0.1797], ["N", 0.8333, 0.1667, 0.1797], ["Ga", 0.0, 0.5, 0.2214], ["Ga", 0.1667, 0.8333, 0.2214], ["Ga", 0.0, 0.0, 0.2214], ["Ga", 0.1667, 0.3333, 0.2214], ["Ga", 0.3333, 0.6667, 0.2214], ["Ga", 0.3333, 0.1667, 0.2214], ["Ga", 0.5, 0.5, 0.2214], ["Ga", 0.6667, 0.8333, 0.2214], ["Ga", 0.5, 0.0, 0.2214], ["Ga", 0.6667, 0.3333, 0.2214], ["Ga", 0.8333, 0.6667, 0.2214], ["Ga", 0.8333, 0.1667, 0.2214], ["N", 0.1667, 0.6667, 0.235], ["N", 0.3333, 1.0, 0.235], ["N", 0.1667, 0.1667, 0.235], ["N", 0.3333, 0.5, 0.235], ["N", 0.5, 0.8333, 0.235], ["N", 0.5, 0.3333, 0.235], ["N", 0.6667, 0.6667, 0.235], ["N", 0.8333, 1.0, 0.235], ["N", 0.6667, 0.1667, 0.235], ["N", 0.8333, 0.5, 0.235], ["N", 0.0, 0.8333, 0.235], ["N", 1.0, 0.3333, 0.235], ["H", 0.3333, 1.0, 0.2567], ["H", 0.1667, 0.1667, 0.2567], ["H", 0.3333, 0.5, 0.2567], ["H", 0.5, 0.8333, 0.2567], ["H", 0.6667, 0.6667, 0.2567], ["H", 0.6667, 0.1667, 0.2567], ["H", 0.8333, 0.5, 0.2567], ["H", 0.0, 0.8333, 0.2567], ["H", 1.0, 0.3333, 0.2567], ["La", 0.3523, 0.1108, 0.7892], ["O", 0.1148, 0.9295, 0.6966], ["O", 0.5205, 0.2293, 0.6869], ["O", 0.0027, 0.494, 0.6354], ["O", 0.7387, 0.8438, 0.7447], ["La", 0.4295, 0.2931, 0.7258], ["Ta", 0.3104, 0.3232, 0.8337], ["O", 0.8814, 0.6979, 0.9628], ["O", 0.8692, 0.4161, 0.873], ["O", 0.8663, 0.1928, 0.6372], ["O", 0.5166, 0.8432, 0.9169], ["O", 0.7917, 0.6527, 0.8447], ["Ta", 0.851, 0.7572, 0.8794], ["O", 0.8805, 0.2035, 0.8482], ["O", 0.4394, 0.8573, 0.7744], ["O", 0.5152, 0.6526, 0.6804], ["Ta", 0.6151, 0.7142, 0.7169], ["O", 0.6364, 0.3171, 0.9634], ["O", 0.7989, 0.8008, 0.6938], ["O", 0.4011, 0.0508, 0.7431], ["O", 0.1651, 0.8208, 0.6391], ["O", 0.9738, 0.0333, 0.7744], ["O", 0.8233, 0.672, 0.6366], ["O", 0.1658, 0.1279, 0.8294], ["O", 0.7782, 0.4134, 0.8133], ["La", 0.7735, 0.0633, 0.7617], ["O", 0.0291, 0.2954, 0.794], ["O", 0.5303, 0.0162, 0.6377], ["O", 0.5113, 0.8658, 0.8505], ["O", 0.1402, 0.8897, 0.7775], ["O", 0.3809, 0.3642, 0.6817], ["La", 0.1104, 0.4769, 0.9277], ["Ta", 0.6991, 0.007, 0.8412], ["Ta", 0.7619, 0.4646, 0.7764], ["O", 0.3374, 0.854, 0.6966], ["La", 0.9605, 0.8407, 0.8134], ["O", 0.2356, 0.4302, 0.7484], ["Ta", 0.7996, 0.2313, 0.8854], ["O", 0.9795, 0.0142, 0.9615], ["O", 0.5073, 0.0129, 0.9607], ["La", 0.3923, 0.9982, 0.8632], ["O", 0.6087, 0.0062, 0.722], ["La", 0.4045, 0.6056, 0.775], ["O", 0.4746, 0.4667, 0.6345], ["O", 0.6842, 0.0634, 0.8049], ["La", 0.4519, 0.6586, 0.8789], ["O", 0.9041, 0.3188, 0.6874], ["O", 0.9516, 0.2492, 0.9076], ["La", 0.0639, 0.48, 0.7248], ["La", 0.0179, 0.4363, 0.8281], ["La", 0.9906, 0.887, 0.7398], ["O", 0.4679, 0.4546, 0.962], ["La", 0.7581, 0.9732, 0.9326], ["O", 0.1938, 0.1669, 0.9108], ["Ta", 0.3561, 0.5171, 0.6608], ["O", 0.861, 0.4086, 0.7542], ["O", 0.1742, 0.3474, 0.6366], ["O", 0.3207, 0.6744, 0.9598], ["O", 0.3684, 0.0051, 0.9151], ["La", 0.6592, 0.1248, 0.6725], ["O", 0.8869, 0.6543, 0.9041], ["Ta", 0.1671, 0.8133, 0.679], ["O", 0.2102, 0.8418, 0.9606], ["Ta", 0.2153, 0.7601, 0.7916], ["O", 0.0428, 0.6445, 0.6941], ["Ta", 0.3169, 0.3217, 0.9341], ["O", 0.4592, 0.7249, 0.7302], ["O", 0.6628, 0.7846, 0.961], ["O", 0.2543, 0.6174, 0.8067], ["O", 0.6686, 0.1952, 0.9162], ["O", 0.8094, 0.9216, 0.8376], ["Ta", 0.1138, 0.2438, 0.7656], ["O", 0.1862, 0.366, 0.8532], ["O", 0.986, 0.2202, 0.7372], ["O", 0.5671, 0.5488, 0.7338], ["O", 0.0305, 0.8861, 0.8621], ["O", 0.2282, 0.1626, 0.7525], ["O", 0.9838, 0.4647, 0.9622], ["O", 0.33, 0.4666, 0.9115], ["O", 0.3494, 0.6392, 0.6348], ["O", 0.3339, 0.1567, 0.6352], ["Ta", 0.3581, 0.8284, 0.9348], ["O", 0.7463, 0.0259, 0.884], ["La", 0.0236, 0.1132, 0.8708], ["O", 0.8318, 0.6578, 0.7723], ["O", 0.9828, 0.9757, 0.6379], ["Ta", 0.5126, 0.1793, 0.9376], ["O", 0.3372, 0.1613, 0.9596], ["O", 0.644, 0.3326, 0.6366], ["O", 0.3227, 0.3645, 0.795], ["O", 0.6599, 0.6876, 0.8949], ["O", 0.043, 0.6596, 0.81], ["La", 0.6504, 0.4094, 0.8541], ["Ta", 0.4752, 0.3011, 0.6542], ["O", 0.4287, 0.2278, 0.8379], ["Ta", 0.4224, 0.8965, 0.7351], ["O", 0.2467, 0.713, 0.9049], ["La", 0.6858, 0.5842, 0.9389], ["O", 0.5713, 0.3415, 0.7688], ["O", 0.1828, 0.3301, 0.9594], ["O", 0.475, 0.485, 0.8492], ["O", 0.207, 0.7067, 0.7516], ["O", 0.3101, 0.917, 0.8182], ["O", 0.491, 0.3148, 0.9154], ["La", 0.0889, 0.9303, 0.9346], ["O", 0.6248, 0.1537, 0.8591], ["Ta", 0.828, 0.8236, 0.6536], ["Ta", 0.015, 0.3588, 0.6551], ["O", 0.9048, 0.9222, 0.9053], ["O", 0.6874, 0.8389, 0.6364], ["O", 0.1872, 0.4711, 0.6817]]}, "structure_after_r2scan": {"lattice_angstrom": [[9.567, 5.524, 0.0], [-9.567, 5.524, 0.0], [0.0, 0.0, 46.929]], "sites_fractional": [["Ga", 0.0027, 0.5033, 0.5956], ["Ga", 0.1692, 0.8329, 0.5988], ["Ga", 0.0017, 0.0023, 0.5983], ["Ga", 0.1706, 0.3359, 0.5964], ["Ga", 0.3361, 0.6681, 0.5963], ["Ga", 0.3324, 0.1631, 0.5961], ["Ga", 0.5009, 0.5018, 0.5954], ["Ga", 0.6696, 0.836, 0.5987], ["Ga", 0.5044, 0.0021, 0.6001], ["Ga", 0.6672, 0.3347, 0.5972], ["Ga", 0.8365, 0.6686, 0.5983], ["Ga", 0.8367, 0.1695, 0.5971], ["N", 0.1698, 0.6691, 0.5837], ["N", 0.3357, 0.9979, 0.5846], ["N", 0.167, 0.1668, 0.5842], ["N", 0.3353, 0.501, 0.5826], ["N", 0.5045, 0.836, 0.5847], ["N", 0.4996, 0.3331, 0.5833], ["N", 0.67, 0.6689, 0.5845], ["N", 0.8353, 0.0022, 0.5843], ["N", 0.6701, 0.1699, 0.5842], ["N", 0.8341, 0.5025, 0.5843], ["N", 0.0033, 0.8353, 0.5847], ["N", 0.0034, 0.3358, 0.5831], ["Ga", 0.1674, 0.6676, 0.5423], ["Ga", 0.3339, 0.999, 0.543], ["Ga", 0.1663, 0.1664, 0.5425], ["Ga", 0.3333, 0.5, 0.5418], ["Ga", 0.5013, 0.8345, 0.5431], ["Ga", 0.5, 0.3331, 0.5421], ["Ga", 0.6676, 0.6677, 0.5427], ["Ga", 0.8336, 0.0003, 0.5428], ["Ga", 0.6668, 0.1667, 0.5429], ["Ga", 0.833, 0.5005, 0.5425], ["Ga", 0.0008, 0.8337, 0.5431], ["Ga", 0.0003, 0.3333, 0.5421], ["N", 0.0, 0.5, 0.5289], ["N", 0.1667, 0.8333, 0.5289], ["N", 0.0, 0.0, 0.5289], ["N", 0.1667, 0.3333, 0.5289], ["N", 0.3333, 0.6667, 0.5289], ["N", 0.3333, 0.1667, 0.5289], ["N", 0.5, 0.5, 0.5289], ["N", 0.6667, 0.8333, 0.5289], ["N", 0.5, 0.0, 0.5289], ["N", 0.6667, 0.3333, 0.5289], ["N", 0.8333, 0.6667, 0.5289], ["N", 0.8333, 0.1667, 0.5289], ["Ga", 0.0, 0.5, 0.4872], ["Ga", 0.1667, 0.8333, 0.4872], ["Ga", 0.0, 0.0, 0.4872], ["Ga", 0.1667, 0.3333, 0.4872], ["Ga", 0.3333, 0.6667, 0.4872], ["Ga", 0.3333, 0.1667, 0.4872], ["Ga", 0.5, 0.5, 0.4872], ["Ga", 0.6667, 0.8333, 0.4872], ["Ga", 0.5, 0.0, 0.4872], ["Ga", 0.6667, 0.3333, 0.4872], ["Ga", 0.8333, 0.6667, 0.4872], ["Ga", 0.8333, 0.1667, 0.4872], ["N", 0.1667, 0.6667, 0.4735], ["N", 0.3333, 1.0, 0.4735], ["N", 0.1667, 0.1667, 0.4735], ["N", 0.3333, 0.5, 0.4735], ["N", 0.5, 0.8333, 0.4735], ["N", 0.5, 0.3333, 0.4735], ["N", 0.6667, 0.6667, 0.4735], ["N", 0.8333, 1.0, 0.4735], ["N", 0.6667, 0.1667, 0.4735], ["N", 0.8333, 0.5, 0.4735], ["N", 0.0, 0.8333, 0.4735], ["N", 1.0, 0.3333, 0.4735], ["Ga", 0.1667, 0.6667, 0.4318], ["Ga", 0.3333, 1.0, 0.4318], ["Ga", 0.1667, 0.1667, 0.4318], ["Ga", 0.3333, 0.5, 0.4318], ["Ga", 0.5, 0.8333, 0.4318], ["Ga", 0.5, 0.3333, 0.4318], ["Ga", 0.6667, 0.6667, 0.4318], ["Ga", 0.8333, 1.0, 0.4318], ["Ga", 0.6667, 0.1667, 0.4318], ["Ga", 0.8333, 0.5, 0.4318], ["Ga", 0.0, 0.8333, 0.4318], ["Ga", 1.0, 0.3333, 0.4318], ["N", 0.0, 0.5, 0.4182], ["N", 0.1667, 0.8333, 0.4182], ["N", 0.0, 0.0, 0.4182], ["N", 0.1667, 0.3333, 0.4182], ["N", 0.3333, 0.6667, 0.4182], ["N", 0.3333, 0.1667, 0.4182], ["N", 0.5, 0.5, 0.4182], ["N", 0.6667, 0.8333, 0.4182], ["N", 0.5, 0.0, 0.4182], ["N", 0.6667, 0.3333, 0.4182], ["N", 0.8333, 0.6667, 0.4182], ["N", 0.8333, 0.1667, 0.4182], ["Ga", 0.0, 0.5, 0.3765], ["Ga", 0.1667, 0.8333, 0.3765], ["Ga", 0.0, 0.0, 0.3765], ["Ga", 0.1667, 0.3333, 0.3765], ["Ga", 0.3333, 0.6667, 0.3765], ["Ga", 0.3333, 0.1667, 0.3765], ["Ga", 0.5, 0.5, 0.3765], ["Ga", 0.6667, 0.8333, 0.3765], ["Ga", 0.5, 0.0, 0.3765], ["Ga", 0.6667, 0.3333, 0.3765], ["Ga", 0.8333, 0.6667, 0.3765], ["Ga", 0.8333, 0.1667, 0.3765], ["N", 0.1667, 0.6667, 0.3629], ["N", 0.3333, 1.0, 0.3629], ["N", 0.1667, 0.1667, 0.3629], ["N", 0.3333, 0.5, 0.3629], ["N", 0.5, 0.8333, 0.3629], ["N", 0.5, 0.3333, 0.3629], ["N", 0.6667, 0.6667, 0.3629], ["N", 0.8333, 1.0, 0.3629], ["N", 0.6667, 0.1667, 0.3629], ["N", 0.8333, 0.5, 0.3629], ["N", 0.0, 0.8333, 0.3629], ["N", 1.0, 0.3333, 0.3629], ["H", 0.3333, 1.0, 0.3411], ["H", 0.1667, 0.1667, 0.3411], ["H", 0.3333, 0.5, 0.3411], ["H", 0.5, 0.8333, 0.3411], ["H", 0.6667, 0.6667, 0.3411], ["H", 0.6667, 0.1667, 0.3411], ["H", 0.8333, 0.5, 0.3411], ["H", 0.0, 0.8333, 0.3411], ["H", 1.0, 0.3333, 0.3411], ["Ga", 0.9956, 0.4983, 0.0], ["Ga", 0.1695, 0.8326, 0.9987], ["Ga", 0.9971, 0.0015, 0.999], ["Ga", 0.1676, 0.3322, 0.9995], ["Ga", 0.33, 0.6669, 0.9992], ["Ga", 0.3327, 0.1657, 0.0002], ["Ga", 0.4933, 0.4933, 0.0009], ["Ga", 0.6613, 0.8229, 0.9989], ["Ga", 0.4995, 0.9998, 0.9999], ["Ga", 0.6658, 0.3363, 0.0019], ["Ga", 0.8401, 0.6718, 0.9995], ["Ga", 0.8347, 0.167, 0.0084], ["N", 0.1636, 0.665, 0.0136], ["N", 0.3347, 0.0003, 0.0136], ["N", 0.1663, 0.1665, 0.0134], ["N", 0.3303, 0.5016, 0.0136], ["N", 0.499, 0.8327, 0.013], ["N", 0.4966, 0.33, 0.0151], ["N", 0.6651, 0.6606, 0.0135], ["N", 0.8268, 0.9948, 0.0139], ["N", 0.6665, 0.1669, 0.0141], ["N", 0.832, 0.5013, 0.0142], ["N", 0.0058, 0.839, 0.0134], ["N", 0.0028, 0.3327, 0.0145], ["Ga", 0.1667, 0.6672, 0.0549], ["Ga", 0.3328, 0.9998, 0.055], ["Ga", 0.1668, 0.1666, 0.0549], ["Ga", 0.3331, 0.5008, 0.055], ["Ga", 0.4998, 0.8329, 0.0547], ["Ga", 0.4988, 0.3329, 0.0558], ["Ga", 0.6667, 0.6654, 0.0549], ["Ga", 0.8325, 0.9968, 0.0559], ["Ga", 0.6644, 0.1664, 0.0562], ["Ga", 0.8335, 0.5011, 0.0553], ["Ga", 0.0015, 0.8341, 0.0547], ["Ga", 0.003, 0.3357, 0.0562], ["N", 0.0, 0.5, 0.069], ["N", 0.1667, 0.8333, 0.069], ["N", 0.0, 0.0, 0.069], ["N", 0.1667, 0.3333, 0.069], ["N", 0.3333, 0.6667, 0.069], ["N", 0.3333, 0.1667, 0.069], ["N", 0.5, 0.5, 0.069], ["N", 0.6667, 0.8333, 0.069], ["N", 0.5, 0.0, 0.069], ["N", 0.6667, 0.3333, 0.069], ["N", 0.8333, 0.6667, 0.069], ["N", 0.8333, 0.1667, 0.069], ["Ga", 0.0, 0.5, 0.1107], ["Ga", 0.1667, 0.8333, 0.1107], ["Ga", 0.0, 0.0, 0.1107], ["Ga", 0.1667, 0.3333, 0.1107], ["Ga", 0.3333, 0.6667, 0.1107], ["Ga", 0.3333, 0.1667, 0.1107], ["Ga", 0.5, 0.5, 0.1107], ["Ga", 0.6667, 0.8333, 0.1107], ["Ga", 0.5, 0.0, 0.1107], ["Ga", 0.6667, 0.3333, 0.1107], ["Ga", 0.8333, 0.6667, 0.1107], ["Ga", 0.8333, 0.1667, 0.1107], ["N", 0.1667, 0.6667, 0.1243], ["N", 0.3333, 1.0, 0.1243], ["N", 0.1667, 0.1667, 0.1243], ["N", 0.3333, 0.5, 0.1243], ["N", 0.5, 0.8333, 0.1243], ["N", 0.5, 0.3333, 0.1243], ["N", 0.6667, 0.6667, 0.1243], ["N", 0.8333, 1.0, 0.1243], ["N", 0.6667, 0.1667, 0.1243], ["N", 0.8333, 0.5, 0.1243], ["N", 0.0, 0.8333, 0.1243], ["N", 1.0, 0.3333, 0.1243], ["Ga", 0.1667, 0.6667, 0.166], ["Ga", 0.3333, 1.0, 0.166], ["Ga", 0.1667, 0.1667, 0.166], ["Ga", 0.3333, 0.5, 0.166], ["Ga", 0.5, 0.8333, 0.166], ["Ga", 0.5, 0.3333, 0.166], ["Ga", 0.6667, 0.6667, 0.166], ["Ga", 0.8333, 1.0, 0.166], ["Ga", 0.6667, 0.1667, 0.166], ["Ga", 0.8333, 0.5, 0.166], ["Ga", 0.0, 0.8333, 0.166], ["Ga", 1.0, 0.3333, 0.166], ["N", 0.0, 0.5, 0.1797], ["N", 0.1667, 0.8333, 0.1797], ["N", 0.0, 0.0, 0.1797], ["N", 0.1667, 0.3333, 0.1797], ["N", 0.3333, 0.6667, 0.1797], ["N", 0.3333, 0.1667, 0.1797], ["N", 0.5, 0.5, 0.1797], ["N", 0.6667, 0.8333, 0.1797], ["N", 0.5, 0.0, 0.1797], ["N", 0.6667, 0.3333, 0.1797], ["N", 0.8333, 0.6667, 0.1797], ["N", 0.8333, 0.1667, 0.1797], ["Ga", 0.0, 0.5, 0.2214], ["Ga", 0.1667, 0.8333, 0.2214], ["Ga", 0.0, 0.0, 0.2214], ["Ga", 0.1667, 0.3333, 0.2214], ["Ga", 0.3333, 0.6667, 0.2214], ["Ga", 0.3333, 0.1667, 0.2214], ["Ga", 0.5, 0.5, 0.2214], ["Ga", 0.6667, 0.8333, 0.2214], ["Ga", 0.5, 0.0, 0.2214], ["Ga", 0.6667, 0.3333, 0.2214], ["Ga", 0.8333, 0.6667, 0.2214], ["Ga", 0.8333, 0.1667, 0.2214], ["N", 0.1667, 0.6667, 0.235], ["N", 0.3333, 1.0, 0.235], ["N", 0.1667, 0.1667, 0.235], ["N", 0.3333, 0.5, 0.235], ["N", 0.5, 0.8333, 0.235], ["N", 0.5, 0.3333, 0.235], ["N", 0.6667, 0.6667, 0.235], ["N", 0.8333, 1.0, 0.235], ["N", 0.6667, 0.1667, 0.235], ["N", 0.8333, 0.5, 0.235], ["N", 0.0, 0.8333, 0.235], ["N", 1.0, 0.3333, 0.235], ["H", 0.3333, 1.0, 0.2567], ["H", 0.1667, 0.1667, 0.2567], ["H", 0.3333, 0.5, 0.2567], ["H", 0.5, 0.8333, 0.2567], ["H", 0.6667, 0.6667, 0.2567], ["H", 0.6667, 0.1667, 0.2567], ["H", 0.8333, 0.5, 0.2567], ["H", 0.0, 0.8333, 0.2567], ["H", 1.0, 0.3333, 0.2567], ["La", 0.3707, 0.1092, 0.7863], ["O", 0.04, 0.8848, 0.688], ["O", 0.5268, 0.2603, 0.6874], ["O", 0.0011, 0.4971, 0.635], ["O", 0.7367, 0.8694, 0.7464], ["La", 0.4204, 0.3264, 0.7266], ["Ta", 0.3041, 0.3323, 0.8331], ["O", 0.8635, 0.6964, 0.9614], ["O", 0.858, 0.4339, 0.8695], ["O", 0.8651, 0.1986, 0.6362], ["O", 0.5063, 0.8465, 0.9154], ["O", 0.8004, 0.6798, 0.8417], ["Ta", 0.8307, 0.7777, 0.8769], ["O", 0.8779, 0.2175, 0.8475], ["O", 0.3999, 0.9046, 0.7718], ["O", 0.4911, 0.6656, 0.6839], ["Ta", 0.6047, 0.7423, 0.7193], ["O", 0.6321, 0.3113, 0.9638], ["O", 0.774, 0.8051, 0.695], ["O", 0.4324, 0.1071, 0.738], ["O", 0.1669, 0.8147, 0.6377], ["O", 0.979, 0.0424, 0.777], ["O", 0.8448, 0.687, 0.6383], ["O", 0.1503, 0.1396, 0.8315], ["O", 0.7848, 0.4234, 0.8085], ["La", 0.7839, 0.1004, 0.7607], ["O", 0.0226, 0.3157, 0.7887], ["O", 0.5323, 0.0185, 0.6378], ["O", 0.5081, 0.8822, 0.8508], ["O", 0.1321, 0.8833, 0.7733], ["O", 0.3685, 0.3712, 0.6801], ["La", 0.1123, 0.4823, 0.9295], ["Ta", 0.6969, 0.0169, 0.8419], ["Ta", 0.7599, 0.4576, 0.7708], ["O", 0.3097, 0.8833, 0.6992], ["La", 0.0008, 0.8881, 0.8175], ["O", 0.2428, 0.4176, 0.744], ["Ta", 0.7909, 0.2518, 0.8836], ["O", 0.9744, 0.0139, 0.9612], ["O", 0.5039, 0.0134, 0.96], ["La", 0.3915, 0.0191, 0.8632], ["O", 0.6173, 0.0287, 0.7184], ["La", 0.3703, 0.6024, 0.7739], ["O", 0.4828, 0.4852, 0.6351], ["O", 0.6827, 0.0582, 0.804], ["La", 0.4234, 0.6556, 0.8747], ["O", 0.9025, 0.3148, 0.6868], ["O", 0.9453, 0.2743, 0.9062], ["La", 0.0556, 0.4617, 0.7255], ["La", 0.0158, 0.4467, 0.8274], ["La", 0.9602, 0.8748, 0.7401], ["O", 0.4659, 0.4593, 0.9625], ["La", 0.7402, 0.9936, 0.9327], ["O", 0.1828, 0.1696, 0.9122], ["Ta", 0.3539, 0.5289, 0.6613], ["O", 0.8254, 0.3604, 0.7496], ["O", 0.1728, 0.352, 0.6358], ["O", 0.3187, 0.6829, 0.9601], ["O", 0.361, 0.0074, 0.9149], ["La", 0.6635, 0.1533, 0.6709], ["O", 0.8674, 0.6769, 0.9028], ["Ta", 0.1427, 0.8007, 0.677], ["O", 0.1985, 0.8444, 0.9597], ["Ta", 0.1986, 0.7611, 0.7931], ["O", 0.0453, 0.6302, 0.6931], ["Ta", 0.3121, 0.3233, 0.9343], ["O", 0.4538, 0.7638, 0.7333], ["O", 0.6562, 0.7991, 0.9604], ["O", 0.2681, 0.6516, 0.8135], ["O", 0.6578, 0.2043, 0.9143], ["O", 0.8076, 0.93, 0.8425], ["Ta", 0.1151, 0.2395, 0.7666], ["O", 0.1916, 0.3875, 0.8545], ["O", 0.9959, 0.2087, 0.7351], ["O", 0.5515, 0.5787, 0.7376], ["O", 0.0293, 0.9097, 0.8669], ["O", 0.2397, 0.1696, 0.7554], ["O", 0.9749, 0.4607, 0.963], ["O", 0.3306, 0.4717, 0.9119], ["O", 0.3449, 0.647, 0.6345], ["O", 0.3362, 0.1642, 0.6357], ["Ta", 0.3498, 0.8321, 0.9339], ["O", 0.739, 0.048, 0.8843], ["La", 0.0185, 0.1334, 0.8742], ["O", 0.8417, 0.6443, 0.7596], ["O", 0.9929, 0.9938, 0.6377], ["Ta", 0.5047, 0.1834, 0.9377], ["O", 0.3367, 0.1681, 0.9601], ["O", 0.6425, 0.3383, 0.6362], ["O", 0.2959, 0.3701, 0.7949], ["O", 0.636, 0.6902, 0.89], ["O", 0.0299, 0.6669, 0.8118], ["La", 0.6555, 0.4351, 0.8474], ["Ta", 0.4744, 0.3154, 0.6542], ["O", 0.423, 0.2411, 0.8357], ["Ta", 0.4322, 0.9407, 0.7315], ["O", 0.2342, 0.7097, 0.9052], ["La", 0.6657, 0.6058, 0.9361], ["O", 0.566, 0.3605, 0.7688], ["O", 0.1792, 0.3343, 0.9601], ["O", 0.4725, 0.502, 0.8442], ["O", 0.1797, 0.6435, 0.7605], ["O", 0.2702, 0.9247, 0.8212], ["O", 0.4813, 0.3182, 0.9158], ["La", 0.057, 0.9105, 0.9324], ["O", 0.624, 0.1718, 0.8559], ["Ta", 0.8528, 0.8384, 0.6566], ["Ta", 0.016, 0.3627, 0.6545], ["O", 0.8764, 0.9317, 0.9059], ["O", 0.7058, 0.8386, 0.6376], ["O", 0.1819, 0.4753, 0.6812]]}, "definitions": "The barrier for holes is the channel's valence edge less the insulator's, and that for electrons is the insulator's conduction edge less the channel's. By our own rule, the glass's valence edge passes over one filled level for every 20 anions, which in oxides usually puts it 0.2 to 0.7 eV under the highest, and with nitrogen can put it further. Its conduction edge passes over up to as many empty levels that are spread over fewer than ten atoms.", "run_times": ["r²SCAN and HSE06 on the channel's crystal (4 atoms): 11 s on 16 vCPUs (Intel Xeon).", "melt, quench and vibrations of the glass with PET-MAD, 6 runs (96 atoms): 707 to 2,110 s each on 4 vCPUs (AMD EPYC, Intel Xeon).", "r²SCAN relaxation of the glass in the DFT code, 6 runs (96 atoms): 249 to 568 s each on 16 vCPUs (AMD EPYC).", "levels of the glass in the DFT code, once with HSE06 and twice with dielectric-dependent PBE0, 6 runs (96 atoms): 239 to 573 s each on 16 vCPUs (AMD EPYC, Intel Xeon).", "melt and quench of the insulator on the channel with PET-MAD, 10 runs (279 atoms): 656 to 1,798 s each on 16 vCPUs (AMD EPYC, Intel Xeon).", "r²SCAN relaxation of the stack in the DFT code, 10 runs (369 atoms): 472 to 1,297 s each on 16 vCPUs (AMD EPYC, Intel Xeon)."]}